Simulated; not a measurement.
{"formula": "BaAcPSe", "space_group": "R3m", "property": "spin–orbit splittings at the band edges", "method": {"name": "r²SCAN with spin–orbit coupling", "program": "dft", "known_error": "In our tests on 11 semiconductors with no atom heavier than tellurium, r²SCAN's split-off energies were typically 5% under the measured ones (in Carrier and Wei, arXiv:cond-mat/0403409), while its gaps are usually too narrow, and its spin splittings have had only one test against measurement (Sakano et al., arXiv:1205.3005)."}, "notes": ["The bands, and so the gap, were made self-consistent with spin–orbit coupling, with no atom moved.", "Coordinates of k are in the reciprocal axes of the conventional cell.", "The remaining notes are on the crystal's structure and ground state.", "The gap in r²SCAN+rVV10 is typically 20 to 30% too narrow, by our tests."], "structure": {"cell": {"a": 4.537, "c": 22.641}, "sites": [["Ba", "3a", 0, 0, 0], ["Ac", "3a", 0, 0, 0.4907], ["P", "3a", 0, 0, 0.754], ["Se", "3a", 0, 0, 0.2421]], "relaxed_in": "r²SCAN+rVV10", "starting_structure": "a calculated one from the Alexandria database"}, "values": {"r²SCAN_gap_without_the_coupling_eV": 1.27, "r²SCAN_gap_with_the_coupling_eV": 1.21, "valence_top_at": "near k = (0.02, 0.49, 1.01)", "conduction_bottom_at": "near k = (0.01, 0.49, 1.01)", "valence_split_off_energy_eV": 0.19, "valence_spin_splitting_meV": 48, "valence_spin_splitting_coefficient_α_eV_Å": 0.75, "conduction_spin_splitting_meV": 3, "conduction_spin_splitting_coefficient_α_eV_Å": 0.23}, "ground_state": {"method": "r²SCAN+rVV10", "program": "dft", "energy_above_hull_meV_per_atom": 65, "magnetic_order": "none"}, "notes_on_the_results": {"notes": ["Without the coupling, the valence edge at Γ has three levels within 185 meV. With it, the second pair of levels there lies 82 meV lower than the first, and the third 299 meV lower. That fits one threefold level which the crystal field has split, with a split-off energy of 194 meV, though the levels' orbitals weren't examined.", "Without the coupling, the conduction edge isn't a threefold level that lies clear of the other bands, so it gets no split-off energy.", "Spins at the valence edge: the band's two branches lie 48 meV apart. The edge lies 0.033 Å⁻¹ from the zone-boundary point k = (0, 0.5, 1), where time reversal makes them meet, and 12 meV higher than the band there. Near that point they part by 2αk, with a linear coefficient α of 0.75 eV Å along [1 0 0] and next to nothing across it. The spins keep mostly to one axis, roughly along [1 3 −1]. Their component along it makes up 100% of their squared length, with each direction of k weighted by its splitting squared. The points that are equivalent to it, or nearly, have other axes, and over them all the share is 73%. Rashba's pattern makes up 49% of the spins' squared length, with the same weights.", "Spins at the conduction edge: the band's two branches lie 3.3 meV apart. The edge lies 0.009 Å⁻¹ from the zone-boundary point k = (0, 0.5, 1), where time reversal makes them meet, and under 1 meV lower than the band there. Near that point they part by 2αk, with a linear coefficient α of 0.23 eV Å along [1 0 0] and next to nothing across it. The spins keep mostly to one axis, roughly along [1 3 −1]. Their component along it makes up 98% of their squared length, with each direction of k weighted by its splitting squared. The points that are equivalent to it, or nearly, have other axes, and over them all the share is 41%. Rashba's pattern makes up 57% of the spins' squared length, with the same weights."]}, "run_times": {"this_property": ["r²SCAN single point, 2 runs (4 atoms): 7 s (64 k-points) and 13 s (256 k-points) on 4 vCPUs (Intel Xeon).", "r²SCAN single point with band energies, 2 runs (4 atoms, 64 k-points): 7 s (bands at 8 k-points) and 15 s (bands at 68 k-points) on 4 vCPUs (Intel Xeon).", "r²SCAN+SOC single point with band energies (4 atoms, 64 k-points, with a search for the band edges over many further k-points): 42 s on 16 vCPUs (Intel Xeon).", "Together these used 14 vCPU-minutes."]}}